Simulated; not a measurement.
{"material": "amorphous SiO₂/largely crystalline HfO₂ with an oxide layer of 75% Ge and 25% In", "family": "dipole layers between amorphous silica and largely crystalline hafnia", "design": {"dopant": "In", "codopant": "Ge", "share": 75}, "added_cations_1e14_per_cm2": {"Ge": 5.44, "In": 1.81}, "method": "Learned potentials made this structure. NEP89 quenched the two films, and PET-MAD relaxed them, and then, with every mass set to 25 u, melted the middle of the stack at 5000 K, held it at 3200 K for 4.5 ps, cooled it to 1400 K in 9 ps and then to 100 K, and relaxed it. r²SCAN at 500 eV (PAW, Γ point, dipole correction) then relaxed it for up to 12 steps, towards 0.12 eV/Å. Atoms tagged 0 stayed where the potentials put them, and those tagged 2 moved as one body. The undoped stacks' and crystalline oxides' values were calculated beforehand in the DFT code, with the same PAW files. A threshold shift is the vacuum step of a blank, which is the same stack with a layer of HfO₂, less this stack's.", "check_against_measurements": "This method missed its check: for six elements, differences between mean shifts were 0.32 V off, where 0.25 was allowed and predicting no change gives 0.44. That supports a large change's direction, and not its size. The other quantities are unchecked. No measured shift was compared for Ge. No measured shift was compared for In.", "limits": "There is no silicon channel, gate metal or fixed charge, and the layer was put at the interface by hand. The potentials have no explicit long-range electrostatics. PET-MAD's energies favour large dipoles more than r²SCAN's do, so it probably exaggerates differences between layers. The slab's free faces can set its gap. The melt's height is fixed by an assumed volume for each oxide, which the added thickness mostly repeats.", "note": "This is one small glass. Its step scatters from glass to glass by 0.6 to 1.2 V, depending on the layer, so only the mean of many is a prediction. A state's shares are as the DFT code divides it among the atoms, and another division would give other shares.", "zero_of_the_shifts": "The blank only adds HfO₂ to HfO₂, which should shift nothing, yet its vacuum step lies 0.26 ± 0.05 V from that of the stack with no layer, for an unknown cause. So the zero of these shifts is unsure by about that much, and those from the blank were mostly more negative than the measured ones. This layer's mean shift is negative from the blank and positive from the stack with no layer, so the calculation doesn't show which way it moves a threshold.", "threshold_shift_of_all_cells_V": {"mean": -0.107, "standard_error": 0.071, "cells": 124, "mean_from_the_stack_with_no_layer": 0.168}, "r2SCAN": {"vacuum_step_hafnia_less_silica_eV": -1.251, "slab_gap_eV": 3.279, "highest_filled_state_shares": {"O": 0.96, "Si": 0.0, "Hf": 0.04, "Ge": 0.0, "In": 0.0}, "lowest_empty_state_shares": {"O": 0.54, "Si": 0.02, "Hf": 0.08, "Ge": 0.07, "In": 0.3}, "threshold_shift_V": -0.101, "largest_force_left_eV_per_angstrom": 0.107, "dopants": {"Ge": {"effective_coordination_number": 4.23, "oxygen_bond_angstrom": 1.774, "share_of_its_oxygens_on_Si": 0.26, "share_of_its_oxygens_on_Hf": 0.65}, "In": {"effective_coordination_number": 5.29, "oxygen_bond_angstrom": 2.194, "share_of_its_oxygens_on_Si": 0.18, "share_of_its_oxygens_on_Hf": 0.73}}, "Si_O_Si_bridges": 42, "oxygens_on_one_Si": 12, "O_O_bonds": 0}, "structure_from_the_learned_potentials": {"cell_angstrom": [10.5, 10.5, 29.0], "elements": "O O O O Si O O Si O Si O Si O O O O O Si Si O O Si Si Si O Si O O O Si O O O Si Si O O O Si O Si O O Si O Si O O Si O O O O O Si O O O O O O Si O Si Si O O O Si O O Si O O Hf O O O O O Hf O Hf Hf O O O Hf Hf O Hf Hf O O Hf Hf O O O O O O O O O Hf O O Hf Hf O O O O O O O Hf O O O Hf Hf Hf O Hf Hf O O O Hf O O O Hf O O O Hf O Hf O Hf O O Ge O Ge O O In O O O In O O O O Ge Ge Ge O O O O Ge", "tags": "11101010110011101010101001111111010100000111000000000001100111001111000111221212221211212222211111112212122121221211212111211122221221122111212211111111111111111111111", "positions_angstrom": [[2.863, 5.523, 11.45], [7.795, 7.886, 10.054], [9.306, 3.728, 11.181], [5.884, 2.443, 5.613], [9.758, 2.23, 10.724], [0.564, 1.267, 5.528], [7.267, 1.663, 13.35], [8.22, 1.629, 8.413], [8.896, 5.786, 9.146], [4.5, 5.396, 11.256], [4.979, 0.571, 7.378], [3.121, 4.092, 7.796], [4.586, 8.141, 14.476], [9.313, 9.036, 11.705], [1.102, 9.654, 12.624], [8.508, 2.124, 5.373], [7.507, 7.49, 12.816], [9.2, 8.319, 5.99], [1.652, 8.516, 9.124], [8.0, 7.351, 5.384], [5.536, 1.16, 9.833], [5.835, 0.018, 8.631], [8.468, 7.663, 11.554], [1.862, 1.843, 8.89], [3.276, 1.653, 5.744], [4.495, 7.825, 9.157], [8.401, 1.82, 9.961], [3.016, 5.134, 9.009], [0.662, 4.761, 10.109], [1.967, 5.656, 10.117], [9.414, 0.137, 14.499], [0.745, 9.644, 9.931], [7.012, 6.582, 7.661], [9.639, 5.178, 10.462], [3.934, 6.487, 6.283], [3.208, 8.776, 9.503], [9.583, 1.3, 7.61], [5.411, 6.386, 5.588], [4.66, 1.943, 6.563], [0.157, 7.94, 5.341], [6.974, 6.236, 6.06], [1.518, 10.002, 15.331], [3.108, 1.982, 9.916], [8.403, 1.462, 14.516], [1.915, 0.639, 7.798], [9.534, 1.0, 6.006], [1.792, 3.168, 7.928], [2.84, 7.321, 5.423], [8.152, 7.243, 8.621], [7.395, 0.229, 8.225], [2.162, 9.77, 5.538], [4.149, 7.168, 7.724], [7.429, 4.682, 5.742], [3.195, 5.057, 6.508], [1.643, 8.293, 5.92], [4.545, 2.081, 12.148], [4.895, 6.7, 10.277], [9.048, 9.944, 5.739], [7.467, 2.858, 7.655], [9.469, 6.362, 11.558], [4.92, 3.946, 10.527], [5.568, 9.397, 14.628], [4.41, 3.12, 7.652], [1.981, 0.748, 6.153], [4.588, 2.308, 10.54], [0.53, 2.029, 9.758], [5.64, 8.968, 8.976], [10.061, 1.001, 11.746], [7.337, 3.072, 6.047], [9.196, 7.953, 7.593], [1.437, 8.235, 7.517], [0.074, 9.979, 11.39], [5.366, 10.289, 13.31], [0.82, 3.062, 19.971], [2.345, 0.339, 23.231], [0.592, 6.737, 23.655], [1.23, 2.569, 15.742], [2.348, 9.585, 21.647], [7.603, 3.106, 19.925], [5.846, 9.593, 21.644], [9.344, 0.34, 23.229], [5.845, 7.066, 21.844], [9.433, 10.097, 19.557], [5.845, 0.342, 23.228], [8.645, 6.985, 16.906], [1.583, 8.826, 17.529], [5.845, 1.816, 21.838], [4.48, 6.092, 14.65], [7.596, 8.179, 22.127], [7.596, 4.297, 23.6], [5.845, 5.592, 23.232], [0.596, 2.925, 22.129], [4.096, 4.296, 23.604], [4.341, 5.406, 19.197], [0.083, 7.348, 18.109], [5.87, 1.214, 16.725], [1.121, 0.292, 19.435], [5.091, 2.878, 17.568], [3.989, 8.898, 17.99], [6.416, 6.212, 15.616], [0.595, 4.295, 23.6], [9.346, 7.061, 21.834], [0.095, 5.463, 19.155], [7.598, 6.739, 23.654], [0.397, 8.408, 19.961], [7.596, 2.929, 22.126], [2.345, 7.058, 21.841], [0.88, 6.343, 16.654], [4.094, 8.177, 22.131], [9.458, 3.466, 19.016], [7.595, 9.547, 23.602], [0.594, 9.545, 23.598], [3.881, 6.823, 16.659], [2.345, 1.808, 21.84], [3.818, 0.206, 19.753], [4.193, 8.069, 20.118], [4.093, 6.738, 23.659], [5.749, 3.876, 19.313], [9.346, 1.811, 21.84], [3.411, 4.548, 15.191], [4.029, 2.985, 20.082], [2.041, 4.934, 19.548], [4.094, 2.928, 22.129], [3.158, 8.711, 16.109], [2.306, 6.891, 18.958], [2.595, 1.744, 19.31], [2.345, 5.588, 23.233], [5.844, 4.344, 21.646], [4.094, 1.488, 23.655], [4.096, 9.546, 23.604], [3.17, 2.986, 16.3], [7.594, 1.49, 23.653], [9.343, 9.589, 21.644], [2.451, 3.701, 18.057], [5.73, 9.432, 19.478], [9.346, 4.338, 21.643], [0.595, 1.486, 23.658], [9.538, 1.449, 18.564], [2.42, 9.135, 19.452], [9.606, 3.83, 17.079], [9.345, 5.591, 23.227], [2.674, 1.159, 17.374], [0.596, 8.174, 22.126], [2.347, 4.337, 21.648], [7.078, 4.975, 18.246], [4.176, 7.014, 18.432], [7.68, 8.998, 19.938], [0.296, 9.602, 14.165], [2.429, 7.177, 14.527], [7.033, 9.187, 15.195], [8.083, 7.498, 14.783], [6.014, 7.499, 18.299], [6.363, 0.414, 18.415], [9.316, 2.778, 14.409], [0.638, 0.392, 17.142], [1.339, 7.119, 9.862], [4.732, 10.139, 15.88], [10.221, 7.895, 14.504], [9.665, 9.309, 17.784], [0.898, 6.51, 14.953], [5.506, 1.525, 13.453], [10.346, 3.631, 15.512], [4.838, 2.104, 14.998], [0.11, 5.044, 14.446], [5.018, 5.564, 12.784], [7.615, 1.445, 15.931], [7.034, 6.415, 17.306]]}, "structure_after_r2SCAN": {"cell_angstrom": [10.5, 10.5, 29.0], "elements": "O O O O Si O O Si O Si O Si O O O O O Si Si O O Si Si Si O Si O O O Si O O O Si Si O O O Si O Si O O Si O Si O O Si O O O O O Si O O O O O O Si O Si Si O O O Si O O Si O O Hf O O O O O Hf O Hf Hf O O O Hf Hf O Hf Hf O O Hf Hf O O O O O O O O O Hf O O Hf Hf O O O O O O O Hf O O O Hf Hf Hf O Hf Hf O O O Hf O O O Hf O O O Hf O Hf O Hf O O Ge O Ge O O In O O O In O O O O Ge Ge Ge O O O O Ge", "tags": "11101010110011101010101001111111010100000111000000000001100111001111000111221212221211212222211111112212122121221211212111211122221221122111212211111111111111111111111", "positions_angstrom": [[2.932, 5.504, 11.442], [7.792, 7.887, 10.051], [9.293, 3.71, 11.167], [5.884, 2.443, 5.613], [9.77, 2.212, 10.735], [0.564, 1.267, 5.528], [7.493, 1.359, 13.188], [8.22, 1.629, 8.413], [8.915, 5.791, 9.144], [4.555, 5.344, 11.155], [4.979, 0.571, 7.378], [3.121, 4.092, 7.796], [4.823, 7.845, 14.289], [9.374, 9.005, 11.676], [1.223, 9.558, 12.448], [8.508, 2.124, 5.373], [7.529, 7.562, 12.83], [9.2, 8.319, 5.99], [1.672, 8.51, 9.11], [8.0, 7.351, 5.384], [5.549, 1.129, 9.825], [5.835, 0.018, 8.631], [8.47, 7.67, 11.544], [1.862, 1.843, 8.89], [3.276, 1.653, 5.744], [4.509, 7.831, 9.143], [8.422, 1.789, 9.963], [2.999, 5.134, 9.005], [0.674, 4.779, 10.177], [1.984, 5.66, 10.142], [9.617, -0.15, 14.418], [0.729, 9.648, 9.836], [7.012, 6.582, 7.661], [9.632, 5.168, 10.472], [3.934, 6.487, 6.283], [3.225, 8.782, 9.494], [9.583, 1.3, 7.61], [5.411, 6.386, 5.588], [4.66, 1.943, 6.563], [0.157, 7.94, 5.341], [6.974, 6.236, 6.06], [1.722, 9.678, 15.168], [3.11, 1.937, 9.926], [8.643, 1.214, 14.352], [1.915, 0.639, 7.798], [9.534, 1.0, 6.006], [1.792, 3.168, 7.928], [2.84, 7.321, 5.423], [8.152, 7.243, 8.621], [7.395, 0.229, 8.225], [2.162, 9.77, 5.538], [4.149, 7.168, 7.724], [7.429, 4.682, 5.742], [3.195, 5.057, 6.508], [1.643, 8.293, 5.92], [4.709, 2.041, 12.113], [4.926, 6.679, 10.221], [9.048, 9.944, 5.739], [7.467, 2.858, 7.655], [9.424, 6.339, 11.574], [4.911, 3.894, 10.41], [5.694, 9.17, 14.4], [4.41, 3.12, 7.652], [1.981, 0.748, 6.153], [4.603, 2.274, 10.509], [0.537, 2.05, 9.759], [5.655, 8.964, 8.954], [10.11, 0.96, 11.723], [7.337, 3.072, 6.047], [9.196, 7.953, 7.593], [1.437, 8.235, 7.517], [0.113, 9.954, 11.315], [5.5, 10.064, 13.077], [1.116, 2.65, 19.742], [2.643, -0.108, 23.014], [0.891, 6.291, 23.438], [1.567, 2.324, 15.379], [2.647, 9.139, 21.429], [7.904, 2.687, 19.699], [6.144, 9.146, 21.426], [9.642, -0.106, 23.012], [6.144, 6.62, 21.627], [9.722, 9.679, 19.375], [6.143, -0.104, 23.01], [8.876, 6.661, 16.728], [1.834, 8.438, 17.346], [6.143, 1.37, 21.62], [4.738, 5.8, 14.518], [7.895, 7.733, 21.91], [7.894, 3.851, 23.383], [6.143, 5.146, 23.015], [0.895, 2.479, 21.912], [4.395, 3.85, 23.386], [4.632, 4.994, 18.956], [0.374, 6.932, 17.925], [6.195, 0.773, 16.515], [1.394, -0.121, 19.277], [5.387, 2.372, 17.427], [4.269, 8.515, 17.775], [6.674, 5.929, 15.425], [0.894, 3.849, 23.383], [9.644, 6.614, 21.617], [0.394, 5.042, 18.943], [7.897, 6.293, 23.437], [0.683, 7.986, 19.763], [7.894, 2.483, 21.909], [2.644, 6.612, 21.624], [1.085, 5.964, 16.408], [4.392, 7.731, 21.914], [9.762, 3.082, 18.776], [7.894, 9.101, 23.385], [0.892, 9.098, 23.38], [4.107, 6.473, 16.454], [2.644, 1.362, 21.622], [4.099, -0.189, 19.518], [4.478, 7.643, 19.898], [4.392, 6.292, 23.442], [6.034, 3.439, 19.097], [9.645, 1.365, 21.622], [3.731, 4.214, 15.023], [4.293, 2.594, 19.871], [2.37, 4.505, 19.334], [4.393, 2.482, 21.911], [3.362, 8.393, 15.923], [2.577, 6.474, 18.734], [2.867, 1.341, 19.085], [2.643, 5.142, 23.015], [6.143, 3.898, 21.428], [4.393, 1.042, 23.438], [4.395, 9.1, 23.387], [3.447, 2.606, 16.048], [7.893, 1.043, 23.435], [9.641, 9.142, 21.427], [2.757, 3.313, 17.826], [6.045, 8.98, 19.258], [9.645, 3.892, 21.426], [0.894, 1.04, 23.441], [9.839, 1.045, 18.334], [2.709, 8.747, 19.252], [9.949, 3.455, 16.838], [9.643, 5.145, 23.009], [2.827, 0.787, 17.157], [0.895, 7.728, 21.909], [2.646, 3.891, 21.43], [7.363, 4.532, 17.999], [4.429, 6.617, 18.216], [7.981, 8.523, 19.744], [0.495, 9.341, 14.002], [2.637, 6.922, 14.355], [7.128, 9.127, 15.122], [8.253, 7.426, 14.75], [6.28, 7.076, 18.104], [6.708, -0.073, 18.179], [9.58, 2.502, 14.161], [0.832, 0.012, 16.979], [1.373, 7.129, 9.886], [4.811, 9.885, 15.638], [10.414, 7.638, 14.314], [9.922, 8.883, 17.616], [1.101, 6.231, 14.72], [5.728, 1.29, 13.271], [10.656, 3.342, 15.241], [5.141, 1.797, 14.854], [0.375, 4.758, 14.161], [5.214, 5.408, 12.615], [7.912, 1.273, 15.788], [7.297, 5.997, 17.111]]}, "run_times": ["melt and quench of 2 cells with the learned potential PET-MAD, 64 runs (167 atoms): 2,345 to 8,513 s each on 4 vCPUs (AMD EPYC, Intel Xeon).", "r²SCAN relaxation, 126 runs (167 atoms): 116 to 744 s each on 16 vCPUs (AMD EPYC, Intel Xeon).", "HSE06 single point, 4 runs (167 atoms): 436 to 985 s each on 16 vCPUs (AMD EPYC, Intel Xeon).", "r²SCAN relaxation (167 atoms): 988 s on 16 vCPUs (Intel Xeon)."]}